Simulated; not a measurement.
{"formula": "BiZrO4", "space_group": "P-1", "property": "Seebeck coefficient against doping and temperature", "of": {"carriers": "holes"}, "method": {"name": "Boltzmann equation at a constant relaxation time, on HSE06's bands with spin–orbit coupling, as our own script fitted them to its levels and r²SCAN's", "program": "The DFT code and BoltzTraP2 26.3.1", "known_error": "In our only tests with gaps over 1 eV in r²SCAN, on three oxides and TiCoSb, whose gaps reach 2.2 eV, it fell short of all 14 measured coefficients, typically by a third."}, "notes": ["BoltzTraP2 interpolated the bands from 219 k-points that symmetry leaves distinct, and misses further points near the edges by about 1 meV.", "Each mass is that of one parabolic band with as many holes and the same conductivity or Seebeck coefficient.", "The values without an axis are for grains of all orientations side by side. In so low a symmetry the axes are the conductivity's principal ones, which are found anew at each doping and temperature.", "While one sign of carrier conducts, the coefficient depends on how the relaxation time changes with energy, and not on its length. The second set of values has scattering in proportion to the density of states, which in doped crystals missed measurements by more, nearly always falling short, and sometimes had the wrong sign.", "The highest power factor is sought among the dopings of 10¹⁷ to 10²¹ per cm³ that give the coefficient the carriers' own sign, and leave the Fermi level within 0.5 eV of the gap.", "Doping only moves the Fermi level in the static crystal's bands, which is crude at 10²¹ per cm³. Phonon drag and polarons are left out, and whether the crystal can be so doped or so heated isn't calculated.", "The remaining notes are on the crystal's structure and ground state.", "The gap in r²SCAN is typically 20 to 30% too narrow, by our tests."], "caution": "The crystal's structure or ground state is in some doubt; see the notes after the results.", "values": {"net_doping_per_cm3": [1e+18, 1e+19, 1e+20, 1e+21], "seebeck_coefficient_microvolt_per_K": {"300 K": [712, 514, 320, 132], "600 K": [767, 569, 370, 170], "900 K": [793, 595, 396, 196]}, "seebeck_coefficient_with_scattering_by_density_of_states_microvolt_per_K": {"300 K": [595, 397, 206, 66], "600 K": [720, 522, 325, 147], "900 K": [794, 596, 399, 216]}, "seebeck_coefficient_by_axis_microvolt_per_K": {"best conducting": {"300 K": [718, 520, 332, 147], "600 K": [773, 575, 376, 172], "900 K": [793, 595, 396, 194]}, "second": {"300 K": [711, 512, 310, 118], "600 K": [761, 562, 364, 168], "900 K": [793, 595, 396, 198]}, "third": {"300 K": [706, 508, 312, 121], "600 K": [765, 566, 368, 169], "900 K": [793, 594, 396, 196]}}, "conductivity_over_relaxation_time_1e18_per_ohm_m_s": {"300 K": [0.0064, 0.063, 0.61, 5.0], "600 K": [0.0037, 0.037, 0.37, 3.2], "900 K": [0.0027, 0.027, 0.27, 2.5]}, "conductivity_over_relaxation_time_by_axis_1e18_per_ohm_m_s": {"best conducting": {"300 K": [0.008, 0.08, 0.78, 6.9], "600 K": [0.0051, 0.051, 0.51, 4.6], "900 K": [0.0038, 0.038, 0.38, 3.4]}, "second": {"300 K": [0.0066, 0.066, 0.64, 4.7], "600 K": [0.0036, 0.036, 0.35, 3.0], "900 K": [0.0026, 0.026, 0.26, 2.3]}, "third": {"300 K": [0.0045, 0.045, 0.43, 3.3], "600 K": [0.0025, 0.025, 0.25, 2.1], "900 K": [0.0018, 0.018, 0.18, 1.6]}}, "fermi_level_below_the_valence_band_top_eV": {"300 K": [-0.15, -0.09, -0.03, 0.04], "600 K": [-0.36, -0.24, -0.12, 0.01], "900 K": [-0.59, -0.41, -0.23, -0.04]}, "conductivity_mass_in_electron_masses": {"300 K": [4.4, 4.4, 4.6, 5.7], "600 K": [7.5, 7.5, 7.6, 8.7], "900 K": [10, 10, 10, 11]}, "seebeck_mass_in_electron_masses": {"300 K": [5.5, 5.5, 5.5, 5.1], "600 K": [4.2, 4.2, 4.1, 3.7], "900 K": [3.4, 3.4, 3.4, 3.1]}, "highest_power_factor_over_relaxation_time_1e10_W_per_m_K2_s": {"300 K": 9.9, "600 K": 9.6, "900 K": 9.4}, "doping_at_that_power_factor_per_cm3": {"300 K": 5e+20, "600 K": 7e+20, "900 K": 1e+21}, "seebeck_coefficient_at_that_power_factor_microvolt_per_K": {"300 K": 186, "600 K": 197, "900 K": 199}, "gap_of_these_bands_eV": 2.26}, "structure": {"cell": {"a": 5.372, "b": 7.734, "c": 7.728, "alpha": 95.27, "beta": 88.66, "gamma": 94.99}, "sites": [["Bi", "2i", 0.2242, 0.3334, 0.1807], ["Bi", "2i", 0.2492, 0.8669, 0.1423], ["Zr", "2i", 0.2647, 0.3551, 0.6748], ["Zr", "2i", 0.3023, 0.8412, 0.6083], ["O", "2i", -0.0032, 0.0981, 0.2158], ["O", "2i", 0.0595, 0.7931, 0.4032], ["O", "2i", 0.1145, 0.3084, 0.9236], ["O", "2i", 0.1038, 0.5868, 0.6895], ["O", "2i", 0.4447, 0.1005, 0.6409], ["O", "2i", 0.4191, 0.3391, 0.426], ["O", "2i", 0.4048, 0.5802, 0.1799], ["O", "2i", 0.4972, 0.8377, 0.8648]], "relaxed_in": "r²SCAN", "starting_structure": "a calculated one from the Materials Project"}, "ground_state": {"method": "r²SCAN", "program": "dft", "energy_above_hull_meV_per_atom": 44, "magnetic_order": "none"}, "notes_on_the_results": {"notes": ["The bands are r²SCAN's, corrected by a fit to HSE06's own levels at 37 k-points. Near the edges the fit misses a point that is left out of it by about 2 meV, on average.", "The bands have a gap of 2.26 eV, against a gap of 1.47 eV in r²SCAN with spin–orbit coupling.", "Within 0.3 eV of their top, the valence bands have maxima at the zone-boundary point k = (0, 0.5, 0) (one valley) and at the zone-boundary point k = (0.5, −0.5, 0.5) (one valley, 0.04 eV lower). Here k is in the reciprocal axes of the conventional cell. Valleys with a barrier of under 15 meV between them count as one.", "The remaining notes are on the crystal's structure and ground state.", "The crystal's relaxation moved far from the starting structure.", "Learned potentials relaxed some other structures of this formula and put them higher, and DFT didn't calculate them, so one may still be lower."]}, "run_times": {"this_property": ["r²SCAN+SOC single point with band energies, 7 runs (24 atoms, 36 k-points): from 15 s (bands at 7 k-points) to 67 s (bands at 72 k-points) on 16 vCPUs, summing to 4.3 min.", "Gaussian-process model of a hybrid's correction to the bands, 3 runs: 1 to 2 s each on 4 vCPUs (AMD EPYC), summing to 5 s.", "HSE06+SOC single point with band energies, 4 runs (24 atoms, 12 k-points, light settings): from 76 s (bands at 6 k-points) to 1.9 min (bands at 9 k-points) on 32 vCPUs, summing to 6.0 min.", "BoltzTraP2, band interpolation and Boltzmann transport (24 atoms, 6 bands, 219 irreducible k-points): 7 s on 4 vCPUs (AMD EPYC).", "BoltzTraP2, band interpolation and search for valleys (24 atoms, 6 bands, 219 irreducible k-points): 4 s on 4 vCPUs (AMD EPYC).", "Together these used 4.4 vCPU-hours."]}}